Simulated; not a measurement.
{"series": "On chlorides, heavier halides and chlorinated surfaces, a metal atom takes 2 CH₃COO in exchange for the surface's halide", "what_changes": "the surface", "about": "These values are gathered from the members' own records, and the series may have further members that aren't given here. A pair of members is compared in the methods that have both. The methods disagree on it if two put it in opposite orders, each by more than any stated margin, and it's otherwise too close to tell if one is within that margin. Signs are counted likewise. A percentage is null where the mean size is within the margin. Agreement between methods doesn't show that they're right.", "quantities": [{"quantity": "the energy to take up the last ligand from its acid, in eV", "methods_and_checks": ["A model of a step in thermal atomic layer etching. Materials and reagents are varied systematically, so this pair needn't be a known or workable etch. Each value is the energy of its equation's right side less the left, so a large positive one is a very unfavourable step. What isn't in square brackets is a gas. Each gas is the one written molecule, though some would condense or form dimers, as those of Al and Ga do strongly. Plane-wave PAW DFT, with no zero-point terms. Learned potentials proposed the structures, r²SCAN+rVV10 converged them, and any other method is a single point on those. RPBE has no dispersion term, so can put a state that dispersion binds, as it does a large adsorbed molecule, far too high. This sort missed our check against the temperatures at which chlorosilanes and TiCl₄ begin to etch fluoride powders, which tests only an order. Over 17 cases, the energy of an atom's whole removal from one flat face in r²SCAN+rVV10 put 28 of 38 like pairs (74%) in the measured order, where the mark was 75% and chance gives 50%. Those cases rest on seven slabs, and no other ligand or sort of surface was tested. With two or more ligands on the atom, one search alone can miss a far lower form. "], "members": [{"member": "CuCl₂(001)", "note": "[Cu with 1 CH₃COO] + CH₃COOH → [Cu with 2 CH₃COO] + HCl. RPBE and rev-vdW-DF2 are less sure here.", "r²SCAN+rVV10": 0.41, "HSE06-D3(BJ)": 0.56, "rev-vdW-DF2": 0.53, "RPBE": 1.02}, {"member": "GaN(0001), with three Cl for every four top Ga atoms", "note": "No reliable value was found."}, {"member": "LaCl₃(10-10)", "note": "[La with 1 CH₃COO] + CH₃COOH → [La with 2 CH₃COO] + HCl.", "r²SCAN+rVV10": -0.17, "HSE06-D3(BJ)": -0.07, "rev-vdW-DF2": -0.15, "RPBE": 0.18, "ωB97M-V": -0.21}, {"member": "MgCl₂(10-14)", "note": "[Mg with 1 CH₃COO] + CH₃COOH → [Mg with 2 CH₃COO] + HCl.", "r²SCAN+rVV10": -0.18, "HSE06-D3(BJ)": -0.03, "rev-vdW-DF2": -0.13, "RPBE": 0.35, "ωB97M-V": -0.21}, {"member": "MnCl₂(10-14)", "note": "[Mn with 1 CH₃COO] + CH₃COOH → [Mn with 2 CH₃COO] + HCl.", "r²SCAN+rVV10": 0.14, "rev-vdW-DF2": 0.2, "RPBE": 0.75, "ωB97M-V": 0.13}, {"member": "NiCl₂(10-14)", "note": "[Ni with 1 CH₃COO] + CH₃COOH → [Ni with 2 CH₃COO] + HCl. Its own record lists a doubt.", "r²SCAN+rVV10": 0.19, "HSE06-D3(BJ)": 0.38, "rev-vdW-DF2": 0.37, "RPBE": 0.94, "ωB97M-V": 0.13}, {"member": "chlorinated monoclinic HfO₂(-111), with 9.2 Cl per nm²", "note": "[Hf with 1 CH₃COO] + CH₃COOH → [Hf with 2 CH₃COO] + HCl. It starts from a rebuilt surface, 0.76 eV below the prepared one in r²SCAN+rVV10, in which the Hf atom has already come out onto the surface, 3.2 Å from its site, and has 5 Cl and 1 O as neighbours. Some O and Cl have also changed sites. With 1 CH₃COO, 1 of the surface's own O has changed site. That state's energy includes this, on which the methods can differ much. With 1 CH₃COO, the Hf atom has moved 3.6 Å from its place in the rebuilt surface. With 2 CH₃COO, 1 of the surface's own O has changed site. That state's energy includes this, on which the methods can differ much. With 2 CH₃COO, the Hf atom has moved 4.1 Å from its place in the rebuilt surface. Its own record lists a doubt.", "r²SCAN+rVV10": -0.61, "HSE06-D3(BJ)": -0.57, "rev-vdW-DF2": -0.6, "RPBE": -0.33, "ωB97M-V": -0.61}]}, {"quantity": "the energy for the atom to leave with its ligands, in eV", "methods_and_checks": ["A model of a step in thermal atomic layer etching. Materials and reagents are varied systematically, so this pair needn't be a known or workable etch. Each value is the energy of its equation's right side less the left, so a large positive one is a very unfavourable step. What isn't in square brackets is a gas. Each gas is the one written molecule, though some would condense or form dimers, as those of Al and Ga do strongly. Plane-wave PAW DFT, with no zero-point terms. Learned potentials proposed the structures, r²SCAN+rVV10 converged them, and any other method is a single point on those. RPBE has no dispersion term, so can put a state that dispersion binds, as it does a large adsorbed molecule, far too high. This sort missed our check against the temperatures at which chlorosilanes and TiCl₄ begin to etch fluoride powders, which tests only an order. Over 17 cases, the energy of an atom's whole removal from one flat face in r²SCAN+rVV10 put 28 of 38 like pairs (74%) in the measured order, where the mark was 75% and chance gives 50%. Those cases rest on seven slabs, and no other ligand or sort of surface was tested. With two or more ligands on the atom, one search alone can miss a far lower form. "], "members": [{"member": "CuCl₂(001)", "note": "[Cu with 2 CH₃COO] → [vacancy] + Cu(CH₃COO)₂. HSE06-D3(BJ), RPBE and rev-vdW-DF2 are less sure here.", "r²SCAN+rVV10": 2.68, "HSE06-D3(BJ)": 2.6, "rev-vdW-DF2": 1.94, "RPBE": -0.38}, {"member": "LaCl₃(10-10)", "note": "[La with 2 CH₃COO] → [vacancy] + LaCl(CH₃COO)₂.", "r²SCAN+rVV10": 5.06, "HSE06-D3(BJ)": 5.17, "rev-vdW-DF2": 4.58, "RPBE": 2.01, "ωB97M-V": 5.54}, {"member": "MgCl₂(10-14)", "note": "[Mg with 2 CH₃COO] → [vacancy] + Mg(CH₃COO)₂.", "r²SCAN+rVV10": 3.3, "HSE06-D3(BJ)": 3.25, "rev-vdW-DF2": 2.9, "RPBE": 1.06, "ωB97M-V": 3.41}, {"member": "MnCl₂(10-14)", "note": "[Mn with 2 CH₃COO] → [vacancy] + Mn(CH₃COO)₂.", "r²SCAN+rVV10": 2.95, "HSE06-D3(BJ)": 3.0, "rev-vdW-DF2": 2.39, "RPBE": 0.33, "ωB97M-V": 3.18}, {"member": "NiCl₂(10-14)", "note": "[Ni with 2 CH₃COO] → [vacancy] + Ni(CH₃COO)₂. In r²SCAN+rVV10 another spin of Ni(CH₃COO)₂ lies within 0.3 eV, which the other methods didn't calculate and may prefer. The Ni ion's spin changes, on which methods differ much. Its own record lists a doubt.", "r²SCAN+rVV10": 3.15, "HSE06-D3(BJ)": 2.95, "rev-vdW-DF2": 1.96, "RPBE": 0.19, "ωB97M-V": 3.38}, {"member": "chlorinated monoclinic HfO₂(-111), with 9.2 Cl per nm²", "note": "[Hf with 2 CH₃COO] → [vacancy] + HfCl₂(CH₃COO)₂. It starts from a rebuilt surface, 0.76 eV below the prepared one in r²SCAN+rVV10, in which the Hf atom has already come out onto the surface, 3.2 Å from its site, and has 5 Cl and 1 O as neighbours. Some O and Cl have also changed sites. With 2 CH₃COO, 1 of the surface's own O has changed site. That state's energy includes this, on which the methods can differ much. With 2 CH₃COO, the Hf atom has moved 4.1 Å from its place in the rebuilt surface. Around the vacancy, 1 of the surface's own O has changed site. That state's energy includes this, on which the methods can differ much. Its own record lists a doubt.", "r²SCAN+rVV10": 3.41, "HSE06-D3(BJ)": 3.64, "rev-vdW-DF2": 2.91, "ωB97M-V": 3.68}]}, {"quantity": "the energy of the whole removal from this site, in eV", "methods_and_checks": ["A model of a step in thermal atomic layer etching. Materials and reagents are varied systematically, so this pair needn't be a known or workable etch. Each value is the energy of its equation's right side less the left, so a large positive one is a very unfavourable step. What isn't in square brackets is a gas. Each gas is the one written molecule, though some would condense or form dimers, as those of Al and Ga do strongly. Plane-wave PAW DFT, with no zero-point terms. Learned potentials proposed the structures, r²SCAN+rVV10 converged them, and any other method is a single point on those. RPBE has no dispersion term, so can put a state that dispersion binds, as it does a large adsorbed molecule, far too high. This sort missed our check against the temperatures at which chlorosilanes and TiCl₄ begin to etch fluoride powders, which tests only an order. Over 17 cases, the energy of an atom's whole removal from one flat face in r²SCAN+rVV10 put 28 of 38 like pairs (74%) in the measured order, where the mark was 75% and chance gives 50%. Those cases rest on seven slabs, and no other ligand or sort of surface was tested. With two or more ligands on the atom, one search alone can miss a far lower form. "], "members": [{"member": "CuCl₂(001)", "note": "[surface] + 2 CH₃COOH → [vacancy] + Cu(CH₃COO)₂ + 2 HCl. HSE06-D3(BJ), RPBE and rev-vdW-DF2 are less sure here.", "r²SCAN+rVV10": 3.59, "HSE06-D3(BJ)": 3.81, "rev-vdW-DF2": 3.07, "RPBE": 1.73}, {"member": "LaCl₃(10-10)", "note": "[surface] + 2 CH₃COOH → [vacancy] + LaCl(CH₃COO)₂ + 2 HCl.", "r²SCAN+rVV10": 4.49, "HSE06-D3(BJ)": 4.73, "rev-vdW-DF2": 4.05, "RPBE": 2.0, "ωB97M-V": 4.93}, {"member": "MgCl₂(10-14)", "note": "[surface] + 2 CH₃COOH → [vacancy] + Mg(CH₃COO)₂ + 2 HCl.", "r²SCAN+rVV10": 2.87, "HSE06-D3(BJ)": 3.06, "rev-vdW-DF2": 2.58, "RPBE": 1.68, "ωB97M-V": 2.92}, {"member": "MnCl₂(10-14)", "note": "[surface] + 2 CH₃COOH → [vacancy] + Mn(CH₃COO)₂ + 2 HCl.", "r²SCAN+rVV10": 3.13, "HSE06-D3(BJ)": 3.41, "rev-vdW-DF2": 2.68, "RPBE": 1.66, "ωB97M-V": 3.35}, {"member": "NiCl₂(10-14)", "note": "[surface] + 2 CH₃COOH → [vacancy] + Ni(CH₃COO)₂ + 2 HCl. In r²SCAN+rVV10 another spin of Ni(CH₃COO)₂ lies within 0.3 eV, which the other methods didn't calculate and may prefer. The Ni ion's spin changes, on which methods differ much. Its own record lists a doubt.", "r²SCAN+rVV10": 3.59, "HSE06-D3(BJ)": 3.71, "rev-vdW-DF2": 2.7, "RPBE": 1.76, "ωB97M-V": 3.73}, {"member": "chlorinated monoclinic HfO₂(-111), with 9.2 Cl per nm²", "note": "[surface] + 2 CH₃COOH → [vacancy] + HfCl₂(CH₃COO)₂ + 2 HCl. It starts from a rebuilt surface, 0.76 eV below the prepared one in r²SCAN+rVV10, in which the Hf atom has already come out onto the surface, 3.2 Å from its site, and has 5 Cl and 1 O as neighbours. Some O and Cl have also changed sites. Around the vacancy, 1 of the surface's own O has changed site. That state's energy includes this, on which the methods can differ much. Its own record lists a doubt.", "r²SCAN+rVV10": 2.01, "HSE06-D3(BJ)": 2.44, "rev-vdW-DF2": 1.71, "ωB97M-V": 2.19}]}, {"quantity": "the energy of the whole removal from the bulk crystal, in eV", "methods_and_checks": ["A model of a step in thermal atomic layer etching. Materials and reagents are varied systematically, so this pair needn't be a known or workable etch. Each value is the energy of its equation's right side less the left, so a large positive one is a very unfavourable step. What isn't in square brackets is a gas. Each gas is the one written molecule, though some would condense or form dimers, as those of Al and Ga do strongly. Plane-wave PAW DFT, with no zero-point terms. Learned potentials proposed the structures, r²SCAN+rVV10 converged them, and any other method is a single point on those. RPBE has no dispersion term, so can put a state that dispersion binds, as it does a large adsorbed molecule, far too high. This sort missed our check against the temperatures at which chlorosilanes and TiCl₄ begin to etch fluoride powders, which tests only an order. Over 17 cases, the energy of an atom's whole removal from one flat face in r²SCAN+rVV10 put 28 of 38 like pairs (74%) in the measured order, where the mark was 75% and chance gives 50%. Those cases rest on seven slabs, and no other ligand or sort of surface was tested. With two or more ligands on the atom, one search alone can miss a far lower form. "], "members": [{"member": "CuCl₂(001)", "note": "[Cu's share of the crystal] + 2 CH₃COOH → Cu(CH₃COO)₂ + 2 HCl. It doesn't depend on the face.", "r²SCAN+rVV10": 2.04, "HSE06-D3(BJ)": 2.22, "rev-vdW-DF2": 1.84, "RPBE": 1.0}, {"member": "LaCl₃(10-10)", "note": "[La's share of the crystal] + 2 CH₃COOH → LaCl(CH₃COO)₂ + 2 HCl. It doesn't depend on the face.", "r²SCAN+rVV10": 3.05, "HSE06-D3(BJ)": 3.29, "rev-vdW-DF2": 2.72, "RPBE": 1.29, "ωB97M-V": 3.28}, {"member": "MgCl₂(10-14)", "note": "[Mg's share of the crystal] + 2 CH₃COOH → Mg(CH₃COO)₂ + 2 HCl. It doesn't depend on the face.", "r²SCAN+rVV10": 2.19, "HSE06-D3(BJ)": 2.36, "rev-vdW-DF2": 1.93, "RPBE": 1.23, "ωB97M-V": 2.23}, {"member": "MnCl₂(10-14)", "note": "[Mn's share of the crystal] + 2 CH₃COOH → Mn(CH₃COO)₂ + 2 HCl. It doesn't depend on the face.", "r²SCAN+rVV10": 2.61, "HSE06-D3(BJ)": 2.81, "rev-vdW-DF2": 2.27, "RPBE": 1.45, "ωB97M-V": 2.73}, {"member": "NiCl₂(10-14)", "note": "[Ni's share of the crystal] + 2 CH₃COOH → Ni(CH₃COO)₂ + 2 HCl. In r²SCAN+rVV10 another spin of Ni(CH₃COO)₂ lies within 0.3 eV, which the other methods didn't calculate and may prefer. The Ni ion's spin changes, on which methods differ much. It doesn't depend on the face. Its own record lists a doubt.", "r²SCAN+rVV10": 2.78, "HSE06-D3(BJ)": 2.97, "rev-vdW-DF2": 1.98, "RPBE": 1.26, "ωB97M-V": 2.89}], "agreement": {"margin": 0.03, "all methods but RPBE": {"on_each_member's_sign": {"agree": 5, "disagree": 0}, "on_each_pair's_order": {"agree": 9, "disagree": 1}}, "all methods": {"on_each_member's_sign": {"agree": 5, "disagree": 0}, "on_each_pair's_order": {"agree": 6, "disagree": 2, "too_close_to_tell": 2}}, "HSE06-D3(BJ) against r²SCAN+rVV10": {"on_each_member's_sign": {"agree": 5, "disagree": 0}, "on_each_pair's_order": {"agree": 10, "disagree": 0}, "mean_difference": 0.196, "mean_absolute_difference_as_percent_of_the_mean_size": 7.7, "mean_absolute_difference_in_changes_between_members_as_percent_of_their_mean_size": 6.1}, "rev-vdW-DF2 against r²SCAN+rVV10": {"on_each_member's_sign": {"agree": 5, "disagree": 0}, "on_each_pair's_order": {"agree": 9, "disagree": 1}, "mean_difference": -0.386, "mean_absolute_difference_as_percent_of_the_mean_size": 15.2, "mean_absolute_difference_in_changes_between_members_as_percent_of_their_mean_size": 49.0}, "ωB97M-V against r²SCAN+rVV10": {"on_each_member's_sign": {"agree": 4, "disagree": 0}, "on_each_pair's_order": {"agree": 6, "disagree": 0}, "mean_difference": 0.125, "mean_absolute_difference_as_percent_of_the_mean_size": 4.7, "mean_absolute_difference_in_changes_between_members_as_percent_of_their_mean_size": 21.1}, "RPBE against r²SCAN+rVV10": {"on_each_member's_sign": {"agree": 5, "disagree": 0}, "on_each_pair's_order": {"agree": 6, "disagree": 2, "too_close_to_tell": 2}, "mean_difference": -1.29, "mean_absolute_difference_as_percent_of_the_mean_size": 50.8, "mean_absolute_difference_in_changes_between_members_as_percent_of_their_mean_size": 79.7}}}]}